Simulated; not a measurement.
{"formula": "Rb2PtAs2S6", "space_group": "P-3", "property": "spin–orbit splittings at the band edges", "method": {"name": "r²SCAN with spin–orbit coupling", "program": "dft", "known_error": "In our tests on 11 semiconductors with no atom heavier than tellurium, r²SCAN's split-off energies were typically 5% under the measured ones (in Carrier and Wei, arXiv:cond-mat/0403409), while its gaps are usually too narrow, and its spin splittings have had only one test against measurement (Sakano et al., arXiv:1205.3005)."}, "notes": ["The bands, and so the gap, were made self-consistent with spin–orbit coupling, with no atom moved.", "The crystal has an inversion, which with time reversal keeps every level twofold, so no band's spins are split."], "caution": "The crystal's structure or ground state is in some doubt; see the notes after the results.", "values": {"r²SCAN_gap_without_the_coupling_eV": 0.98, "r²SCAN_gap_with_the_coupling_eV": 1.02, "valence_top_at": "A", "conduction_bottom_at": "M", "valence_spin_splitting_meV": 0, "valence_spin_splitting_coefficient_α_eV_Å": 0, "conduction_spin_splitting_meV": 0, "conduction_spin_splitting_coefficient_α_eV_Å": 0}, "structure": {"cell": {"a": 6.533, "c": 7.361}, "sites": [["Rb", "2d", "1/3", "2/3", 0.4124], ["Pt", "1a", 0, 0, 0], ["As", "2d", "1/3", "2/3", 0.9556], ["S", "6g", 0.1164, 0.3273, 0.7978]], "relaxed_in": "r²SCAN+rVV10", "starting_structure": "a calculated one, made by putting other elements into a structure from the Materials Project or the Crystallography Open Database and relaxing it with the learned potential PET-OMat"}, "ground_state": {"method": "r²SCAN+rVV10", "program": "dft", "energy_above_hull_meV_per_atom": 8, "magnetic_order": "none"}, "notes_on_the_results": {"notes": ["Without the coupling, neither edge is a threefold level that lies clear of the other bands, so no split-off energy is given.", "The remaining notes are on the crystal's structure and ground state.", "At its size, the gap in r²SCAN+rVV10 is typically 20 to 40% too narrow, by our tests, and can be under half the real one."]}, "run_times": {"this_property": ["r²SCAN single point, 2 runs (11 atoms): 9 s (36 k-points) and 15 s (144 k-points) on 4 vCPUs (Intel Xeon).", "r²SCAN single point with band energies, 2 runs (11 atoms, 5×5×5 k-mesh): 6 s (bands at 104 k-points) and 6 s (bands at 49 k-points) on 16 vCPUs (AMD EPYC).", "r²SCAN+SOC single point with band energies (11 atoms, 4×4×4 k-mesh, with a search for the band edges over many further k-points): 12 s on 16 vCPUs (Intel Xeon).", "Together these used 8.0 vCPU-minutes."]}}